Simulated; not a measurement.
{"formula": "Cs2TcI5Br", "space_group": "I4mm", "property": "orbital make-up of the electronic states", "method": {"name": "r²SCAN+rVV10, with Löwdin's projections of the states", "program": "our DFT code", "known_error": "In our tests on 61 crystals, our DFT code and VASP agreed within 0.05 eV on a centre and 1 point on a share nine times in ten, but another choice of orbitals often changes a share by 10 to 60% of itself, and typically moves a centre by 0.1 eV, or by 0.3 for an early metal's d and 0.7 for a metal's p."}, "notes": ["Our DFT code projects the states on free atoms' orbitals, made orthogonal by Löwdin's method, and our own script averages over energy, so counts and shares are approximate.", "A shell's centre is the mean energy of the middle 80% of its filled states, over all its element's atoms, and its marks are the means around their 10% and 90% points. Its count includes its share of the bonds, so a formally empty shell has one too.", "Energies are from the valence-band top, and states are counted down to −12 eV, or −17 for Cs 5p, I 5p and Br 4p. A shell may have gaps between its marks, so its centre is a mean and needn't be a level. Weight in a distant band can pull a mark far out, and the centre too.", "The shares of the highest filled and the lowest empty state are means over any states that are degenerate with them. Those within 0.3 eV can differ, since a flatter band nearby can outweigh that state.", "The rest of the states lies in shells that aren't named, such as most elements' outer s, or in no orbital, as between the atoms. Most metals' empty p shells aren't projected on, so their neighbours' counts and shares take in part of that weight.", "The empty d shell of Cs isn't projected on, so the other atoms' shares take in part of that weight.", "These states are calculated without spin–orbit coupling, which would split Br 4p, Cs 5p and I 5p.", "The remaining notes are on the crystal's structure and ground state.", "Without a U, the gap in r²SCAN+rVV10 of a compound with moments on an open d shell can be several times too narrow.", "With spin–orbit coupling a gap in r²SCAN+rVV10 is usually too narrow, so it needn't be nearer the real one than the gap without.", "r²SCAN+rVV10 can choose the wrong magnetic order, or give one to a crystal that really has none."], "structure": {"cell": {"a": 7.991, "c": 11.266}, "sites": [["Cs", "4b", 0, 0.5, 0], ["Tc", "2a", 0, 0, 0.248], ["I", "2a", 0, 0, 0.4904], ["I", "8c", 0.2429, 0.2429, 0.2497], ["Br", "2a", 0, 0, 0.0226]], "relaxed_in": "r²SCAN+rVV10", "starting_structure": "a calculated one from the Alexandria database"}, "values": {"filled_shells": {"Cs 5p": {"electrons_per_atom": 6.0, "centre_eV": -7.47, "lower_mark_eV": -7.5, "upper_mark_eV": -7.4}, "Tc 4d": {"electrons_per_atom": 5.6, "centre_eV": -2.95, "lower_mark_eV": -3.8, "upper_mark_eV": -0.9}, "I 5p": {"electrons_per_atom": 5.4, "centre_eV": -1.66, "lower_mark_eV": -3.5, "upper_mark_eV": -0.5}, "Br 4p": {"electrons_per_atom": 5.4, "centre_eV": -2.21, "lower_mark_eV": -3.9, "upper_mark_eV": -0.8}}, "shares_within_0.3_eV_of_the_valence_band_top_percent": {"I 5p": 96, "Br 4p": 2, "the rest": 1}, "shares_within_0.3_eV_of_the_conduction_band_bottom_percent": {"Tc 4d": 78, "I 5p": 15, "Br 4p": 3, "the rest": 4}, "shares_of_the_highest_filled_state_percent": {"I 5p": 100}, "shares_of_the_lowest_empty_state_percent": {"Tc 4d": 82, "I 5p": 8, "Br 4p": 4, "the rest": 6}}, "ground_state": {"method": "r²SCAN+rVV10", "program": "our DFT code", "energy_above_hull_meV_per_atom": 6, "magnetic_order": "antiferromagnetic"}, "notes_on_the_results": {"notes": ["The highest energy at which Cs 5p holds most of the states is −7.36 eV, and the next band begins 2.85 eV above that."]}, "run_times": {"this_property": ["Our DFT code, r²SCAN+rVV10 single point with density of states (18 atoms, 48 k-points, 245-point k-mesh for the density of states, spin-polarised): 3.3 min on 16 vCPUs (Intel Xeon)."]}}